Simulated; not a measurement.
{"title": "Diffusion of Pt through CoSi₂, by Si vacancies", "series": ["Guests in CoSi₂, on the Si site", "Pt in silicides, on a non-metal's site"], "method": "Plane-wave PAW DFT in our DFT code, in a neutral periodic cell of the ideal crystal, of fixed size, at 0 K, with no zero-point energy or spin–orbit coupling. The learned potential PET-OMat-S 1.0 proposed starting structures, and gives none of the values. r²SCAN relaxed them with quicker settings: a 2×2×2 k-mesh, a smearing of 0.2 eV, coarser grids, larger cores for a host's late metals, and plane waves that fade out around 390 eV. r²SCAN's energies are single points at those structures, on a 5×5×5 mesh (interpolated from a coarser one) with that cutoff at 570 eV and a search for lower electronic and magnetic states, and are extrapolated from a smearing of 0.1 eV to none. PBEsol, RPBE and optB86b-vdW gave single points on the coarse mesh, with spin only where r²SCAN has moments and with those structures stretched to each one's own lattice, and take r²SCAN's correction for the mesh.", "search": "The potential found 34 forms and tried 188 paths between them. r²SCAN then made 21 relaxations, screened the saddles that could matter by single points, and made 10 climbing-image elastic bands, from bent starts. No saddle's vibrations were calculated. The search allows one vacancy, within 4.8 Å of the guest, and at most one host atom on a wrong site, so it leaves out clusters of vacancies. This is diffusion through the perfect lattice, while in a real film grain boundaries are often much faster.", "definitions": "The migration barrier is the highest saddle of the lowest path found on which the guest can travel without end, over the defect's lowest form. The pair has to travel as a whole, so the vacancy must also get round the guest, or leave it and come back. A binding energy is positive where the two attract. The activation energies are the highest saddle over the lone guest on its site, with and without the cost of making the vacancy, and hold at low temperature while few guests are paired. But where a vacancy costs less than the binding energy, most guests on these sites are paired in equilibrium, so the one with equilibrium vacancies counts from the pair, and equals the migration barrier. Clusters aren't allowed for. A guest that prefers another sort of site has to pay that difference too. A removed host atom goes to a reservoir at either of two limits. Each is where the host meets that pure element (hexagonal close-packed Co; diamond-cubic Si) or, if that comes first, where the other element's vacancies cost nothing. Each method has its own limits, which are named as in r²SCAN. These are outer bounds, which ignore antisites, the host's other compounds and any that the guest would form. A relaxation volume is by how much the defect would swell a free crystal, and directions are on the conventional cell's three axes.", "known_errors": "Against measurements, the main method's activation energies with equilibrium vacancies, taken at a pure element's chemical potential or midway between the two and not at these records' narrower limits, were 51% off on average (2.25 eV, and at worst 101% too high, for Mo in MoSi₂) for 10 cases in TiC, ZrC, NbC, NiAl, MoSi₂, TiSi₂, CoSi₂ and TiN, and 9 were too high. That misses our mark for the values. The other functionals erred alike. The cell's size and the search's limits explain a part. The rest, which wasn't tested, is probably that real samples are off stoichiometry, and diffuse by clusters of defects or along boundaries. So diffusion in a real film may be many decades faster. The barrier wasn't checked apart from the other terms. In tests, a final mesh 1.6 times as dense moved 9 barriers by 0.01 eV on average (0.4% of their size, and 0.03 eV at most), and 21 vacancies' formation energies by 0.03 eV on average (1.4% of their size, and 0.13 eV at most). Cells of twice the size moved 14 barriers by 0.09 eV on average (3.0% of their size, and 0.39 eV at most), and 12 vacancies' formation energies by 0.07 eV on average (2.3% of their size, and 0.29 eV at most). VASP in our DFT code's place moved 7 barriers by 0.01 eV on average (0.3% of their size, and 0.02 eV at most), and 4 vacancies' formation energies by 0.01 eV on average (0.3% of their size, and 0.02 eV at most). The search can miss a lower path or form. Of 53 routes that a test searched again, twice as hard and with other potentials, 4 ended with a saddle or a resting form over 0.1 eV lower, and 2 with one that much higher, by up to 23% of the barrier. Binding energies are less sure in proportion. The denser mesh moved 7 of them by 0.03 eV on average (9% of their size, and 0.06 eV at most), and the larger cells moved 10 by 0.04 eV (10%, and 0.14 eV at most).", "doubts": ["Some of these results are doubtful; see the notes after them."], "host": {"name": "CoSi₂", "structure": "fluorite", "space_group": "Fm-3m (225)", "r²SCAN lattice constants, Å": [5.316, 5.316, 5.316], "r²SCAN bulk modulus, GPa": 197, "supercell": "192 sites, at least 15.04 Å from their images", "formation energy, eV per atom": {"r²SCAN": -0.41, "PBEsol": -0.58, "RPBE": -0.41, "optB86b-vdW": -0.45}, "r²SCAN mean Bader charges, e": {"Co": -1.16, "Si": 0.58}, "r²SCAN chemical potentials, in eV from the pure elements'": {"Co-rich": {"Co": 0.0, "Si": -0.62}, "Si-rich": {"Co": -1.23, "Si": 0.0}}}, "values": {"migration barrier, eV": {"r²SCAN": 2.14, "PBEsol": 1.91, "RPBE": 1.85, "optB86b-vdW": 1.74}, "vacancy's formation energy, eV": {"against pure Si": {"r²SCAN": 2.34, "PBEsol": 2.58, "RPBE": 2.0, "optB86b-vdW": 2.21}, "Co-rich": {"r²SCAN": 1.73, "PBEsol": 1.71, "RPBE": 1.38, "optB86b-vdW": 1.54}, "Si-rich": {"r²SCAN": 2.34, "PBEsol": 2.58, "RPBE": 2.0, "optB86b-vdW": 2.21}}, "activation energy with equilibrium vacancies, eV": {"Co-rich": {"r²SCAN": 2.88, "PBEsol": 2.68, "RPBE": 2.36, "optB86b-vdW": 2.51}, "Si-rich": {"r²SCAN": 3.5, "PBEsol": 3.55, "RPBE": 2.98, "optB86b-vdW": 3.18}}, "binding energy of the lowest pair, eV": {"r²SCAN": 0.99, "PBEsol": 0.94, "RPBE": 0.87, "optB86b-vdW": 0.78}, "activation energy at a fixed concentration of vacancies, eV": {"r²SCAN": 1.15, "PBEsol": 0.97, "RPBE": 0.98, "optB86b-vdW": 0.97}, "the path's highest hop that moves the guest": {"in which": "an atom of Co moves 2.55 Å and the guest moves 1.55 Å", "its top over the lowest pair, eV": {"r²SCAN": 2.01, "PBEsol": 1.91, "RPBE": 1.74, "optB86b-vdW": 1.67}}, "directions": "That barrier is for travel in all three dimensions.", "agreement": "r²SCAN, PBEsol, RPBE and optB86b-vdW put the migration barrier from 1.74 to 2.14 eV, a spread of 19% of r²SCAN's value."}, "rates": {"about": "Each is log₁₀ of a rate in s⁻¹, as ν exp(−E/kT) with that functional's energy. ν is 6.3 THz, the frequency in a sine-shaped well of the limiting hop's r²SCAN height, length and mass. That leaves out the entropy and the number of equivalent hops, which can add two or more decades, and an error of 0.1 eV is 0.75 decades at 400 °C.", "one pair's passages over the highest saddle": {"100 °C": {"r²SCAN": -16.2, "PBEsol": -13.0, "RPBE": -12.2, "optB86b-vdW": -10.7}, "400 °C": {"r²SCAN": -3.3, "PBEsol": -1.5, "RPBE": -1.0, "optB86b-vdW": -0.2}, "800 °C": {"r²SCAN": 2.7, "PBEsol": 3.8, "RPBE": 4.1, "optB86b-vdW": 4.6}}}, "the lowest form, in r²SCAN": {"form": "The guest is on a site of Co, 0.47 Å from its centre. Empty or shared sites: Si (1.9 Å from the guest), Si (1.9 Å from the guest). An atom of Co (2.6 Å from the guest) lies off the sites, 2.28 Å from an atom of Si.", "guest's nearest atoms' distances, Å": {"Si": [2.41, 2.41, 2.48, 2.48, 2.7, 2.7], "Co": [2.57, 3.0]}, "guest's Bader charge, e": -1.51, "guest's Bader volume, Å³": 23.2, "guest's moment, μB": 0.0, "relaxation volume, Å³": -5.3, "atoms around the guest (x y z from it, Å)": "Si 1.35 1.72 1.02; Si -1.36 1.72 1.02; Si 1.39 -1.06 -1.76; Si -1.40 -1.06 -1.75; Co 0.00 -2.53 -0.46; Si 1.33 1.62 -1.69; Si -1.33 1.62 -1.69; Co 0.00 -2.17 2.08; Co 2.52 0.16 2.17; Co -2.53 0.16 2.17; Co 2.55 -2.32 -0.30; Co -2.56 -2.33 -0.30"}, "the highest saddle, in r²SCAN": {"on a hop in which": "an atom of Si moves 2.81 Å", "guest's nearest atoms' distances, Å": {"Si": [2.33, 2.45, 2.5, 2.93, 2.94], "Co": [2.42, 2.53, 2.58, 2.62]}, "guest's Bader charge, e": -1.19, "guest's Bader volume, Å³": 20.7, "guest's moment, μB": 0.0, "relaxation volume, Å³": -2.3, "atoms around the guest (x y z from it, Å)": "Si -2.20 0.27 -0.70; Co -0.98 -1.57 1.56; Si 0.45 -0.32 -2.39; Si 0.47 2.43 0.33; Co 1.96 1.16 -1.11; Co 1.82 -1.51 -1.03; Co 1.82 1.07 1.54; Si 0.46 -0.23 2.88; Si 0.45 -2.90 0.26; Si 3.21 -0.30 0.34; Si -2.26 2.53 0.27"}, "path": {"about": "Energies here are r²SCAN's with the quicker settings, over form A, which is the lowest with the final ones. These hops can be repeated without end, and each round advances the guest by 2.66 Å along [0 0 1] on average.", "forms": {"A": {"energy, eV": 0.0, "form": "The guest is on a site of Co, 0.47 Å from its centre. Empty or shared sites: Si (1.9 Å from the guest), Si (1.9 Å from the guest). An atom of Co (2.6 Å from the guest) lies off the sites, 2.28 Å from an atom of Si."}, "B": {"energy, eV": 0.29, "form": "The guest lies off the sites, 0.87 Å from the nearest. Empty or shared sites: Co (0.9 Å from the guest), Si (1.6 Å from the guest), Si (1.7 Å from the guest). An atom of Co (2.9 Å from the guest) lies off the sites, 2.37 Å from an atom of Si."}, "C": {"energy, eV": 1.0, "form": "The guest is on a site of Si, 0.07 Å from its centre. Empty site: Si (2.6 Å from the guest)."}, "D": {"energy, eV": 0.38, "form": "The guest is on a site of Co, 0.18 Å from its centre. Empty or shared sites: Si (2.2 Å from the guest), Si (2.2 Å from the guest). An atom of Co (2.7 Å from the guest) lies off the sites, 2.35 Å from an atom of Si."}, "E": {"energy, eV": 0.65, "form": "The guest is on a site of Si, 0.63 Å from its centre. Empty or shared sites: Co (1.7 Å from the guest), Si (3.3 Å from the guest). An atom of Co (3.9 Å from the guest) lies off the sites, 2.33 Å from an atom of Si."}, "F": {"energy, eV": 0.4, "form": "The guest lies off the sites, 1.03 Å from the nearest. Empty or shared sites: Co (1.0 Å from the guest), Si (1.6 Å from the guest), Si (1.6 Å from the guest). An atom of Co (3.5 Å from the guest) lies off the sites, 2.35 Å from an atom of Si."}}, "hops": [{"from": "B", "to": "C", "in which": "an atom of Co moves 2.55 Å and the guest moves 1.55 Å", "top, eV": 2.02}, {"from": "C", "to": "B", "in which": "an atom of Co moves 2.55 Å and the guest moves 1.55 Å", "top, eV": 2.02}, {"from": "B", "to": "D", "in which": "an atom of Si moves 2.81 Å", "top, eV": 2.14}, {"from": "D", "to": "E", "in which": "the guest moves 1.58 Å", "top, eV": 0.73}, {"from": "E", "to": "F", "in which": "an atom of Si moves 2.63 Å and the guest moves 1.01 Å", "top, eV": 1.66}, {"from": "F", "to": "E", "in which": "an atom of Si moves 2.63 Å and the guest moves 1.01 Å", "top, eV": 1.66}, {"from": "E", "to": "D", "in which": "the guest moves 1.58 Å", "top, eV": 0.73}, {"from": "D", "to": "B", "in which": "an atom of Si moves 2.81 Å", "top, eV": 2.14}]}, "notes_on_the_results": {"doubts": ["The final run for another saddle fell 0.14 eV into another electronic or magnetic state, and the atoms weren't relaxed again.", "A host atom's hop limits the path, and atoms can take wrong sites well under its top. Cycles with two host atoms on wrong sites weren't tried, so the barrier is an upper bound.", "The host's atoms are arranged otherwise in the lowest pair than round the lone vacancy. The other methods take r²SCAN's choice for each, which may itself make their binding energies differ."]}, "run_times": ["r²SCAN relaxation of the perfect supercell, in our DFT code (192 atoms): 121 s on 16 vCPUs (AMD EPYC).", "r²SCAN single points at the full cutoff, on the fine mesh with a search for lower electronic states, and on the coarse mesh, in our DFT code, 6 runs (191 to 192 atoms): 1,290 to 2,123 s each on 32 vCPUs (AMD EPYC).", "single points in PBEsol, RPBE, optB86b-vdW, in our DFT code, 3 runs (191 to 192 atoms): 461 to 746 s each on 8 vCPUs (AMD EPYC).", "relaxations of a reference crystal or molecule in each functional, in our DFT code, 8 runs (1 to 8 atoms): 11 to 39 s each on 8 vCPUs (AMD EPYC).", "a search for forms and paths with the learned potential PET-OMat-S 1.0, which only proposes structures (191 atoms): 2,833 s on 8 vCPUs (AMD EPYC).", "a stretch of the search for the lowest path, which is many r²SCAN relaxations and elastic bands, in our DFT code, 4 runs (191 atoms): 10 to 3,463 s each on 16 vCPUs (AMD EPYC, Intel Xeon).", "r²SCAN single points at the full cutoff, on the fine mesh with a search for lower electronic states, and on the coarse mesh, in our DFT code (191 atoms): 81 s on one H200.", "single points in PBEsol, RPBE, optB86b-vdW, in our DFT code (191 atoms): 5,482 s on 16 vCPUs (Intel Xeon).", "a search for single sites' forms with the learned potential PET-OMat-S 1.0, which only proposes structures, 2 runs (191 to 192 atoms): 117 to 312 s each on 4 vCPUs (AMD EPYC).", "r²SCAN relaxations of one site, in our DFT code, 2 runs (191 to 192 atoms): 207 to 213 s each on 8 vCPUs (AMD EPYC)."]}